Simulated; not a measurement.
{"formula": "K3Sb", "space_group": "Fm-3m", "property": "band gap under pressure", "method": {"name": "r²SCAN+rVV10, from cells of slightly less and more volume with the shape and atoms relaxed, at 0 K", "program": "dft", "known_error": "In our tests of r²SCAN on nine mostly stiff crystals without moments, the gap's dE/d ln V was on average 1.0 eV from the measured one and its dE/dP 7 meV per GPa, though a soft crystal's error per GPa can be many times that."}, "notes": ["The slopes leave out spin–orbit coupling, which can change them.", "The remaining notes are on the crystal's structure and ground state.", "The gap in r²SCAN+rVV10 is typically 20 to 30% too narrow, by our tests.", "With spin–orbit coupling a gap in r²SCAN+rVV10 is usually too narrow, so it needn't be nearer the real one than the gap without."], "structure": {"cell": {"a": 8.382}, "sites": [["K", "4a", 0, 0, 0], ["K", "8c", 0.25, 0.25, 0.25], ["Sb", "4b", 0.5, 0.5, 0.5]], "relaxed_in": "r²SCAN+rVV10", "starting_structure": "a measured one from the Crystallography Open Database"}, "values": {"gap_slope_with_pressure_meV_per_GPa": 270, "gap_slope_with_log_volume_eV": -4.33, "least_direct_gap_slope_with_log_volume_eV": -4.33, "hydrostatic_bulk_modulus_GPa": 16.0}, "ground_state": {"method": "r²SCAN+rVV10", "program": "dft", "energy_above_hull_meV_per_atom": 0, "band_gap_eV": 1.4, "band_gap_with_spin_orbit_eV": 1.27, "magnetic_order": "none"}, "notes_on_the_results": {"notes": ["With 2% less and more volume (steps of 0.02 in ln V), and the shape and atoms relaxed, the pressure changes by +0.33 and −0.31 GPa, which is a bulk modulus of 16.0 GPa.", "The r²SCAN+rVV10 gap changes by +88 meV when squeezed and by −85 meV when stretched, so dE/d ln V is −4.33 eV and dE/dP is 270.5 meV per GPa.", "The gap stays direct, so the least direct gap has nearly the same slope."]}, "run_times": {"this_property": ["r²SCAN+rVV10 relaxation in a fixed cell, 3 runs (4 atoms, 7×7×7 k-mesh, 1 step): 6 s each on 4 vCPUs (AMD EPYC), summing to 18 s.", "r²SCAN+rVV10 single point with band energies, 3 runs (4 atoms, 4×4×4 k-mesh, bands at 22 k-points): 6 to 7 s each on 4 vCPUs (AMD EPYC), summing to 20 s.", "Together these used 2.5 vCPU-minutes."]}}